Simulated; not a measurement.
{"formula": "Sr3IrN3", "space_group": "P6_3/m", "property": "band gap", "method": {"name": "HSE06, without phonons or spin–orbit coupling", "program": "dft", "known_error": "In our tests HSE06 left no gap in two magnets that are measured to have one of about 1 eV or more."}, "notes": ["The calculation keeps the crystal's symmetry, so it could miss a gap that needs orbitals or charges to order, or atoms to pair.", "Spin–orbit coupling, which is left out, can open a gap in a partly filled 4d or 5d shell.", "An atomic sphere holds only a third to three quarters of a 4d or 5d ion's spin.", "The remaining notes are on the crystal's structure and ground state.", "r²SCAN can give a metal moments that are too large, or that the real one lacks, and can choose the wrong order."], "values": {"band_gap_eV": 0.0, "sizes_of_the_largest_moments_within_atomic_spheres_μB": {"Ir": 0.17, "N": 0.13}}, "structure": {"cell": {"a": 7.696, "c": 5.294}, "sites": [["Sr", "6h", 0.3623, 0.0973, 0.25], ["Ir", "2c", "1/3", "2/3", 0.25], ["N", "6h", 0.1059, 0.6992, 0.25]], "relaxed_in": "r²SCAN", "starting_structure": "a calculated one from the Materials Project"}, "ground_state": {"method": "r²SCAN", "program": "dft", "energy_above_hull_meV_per_atom": 40, "band_gap_eV": 0.0, "band_gap_with_spin_orbit_eV": 0.0, "magnetic_order": "ferromagnetic"}, "notes_on_the_results": {"notes": ["Neither spin has a gap at the Fermi level in HSE06."]}, "run_times": {"this_property": ["HSE06 single point with band energies (14 atoms, 60 k-points, bands at 9 k-points, spin-polarised): 77 s on 16 vCPUs (AMD EPYC).", "PBEsol+U single point (14 atoms, 12 k-points, spin-polarised): 32 s on 4 vCPUs (AMD EPYC 7R43).", "HSE06 single point (14 atoms, 60 k-points, spin-polarised): 96 s on 16 vCPUs (AMD EPYC).", "Together these used 48 vCPU-minutes."]}}